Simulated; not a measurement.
{"formula": "PO2F", "space_group": "P2_12_12_1", "property": "piezoelectric response", "method": {"name": "r²SCAN+rVV10, from the Berry phases and stresses of strained cells, the Born charges and the vibrations at Γ, at 0 K, with the response to a field in r²SCAN", "program": "dft", "known_error": "In our tests of r²SCAN on three crystals like wurtzite, d₃₃ was 2 to 20% from the measured one, and a soft crystal's coefficients, or those whose electrons' and atoms' parts largely cancel, can be much further off."}, "notes": ["The coefficients are the independent ones of one domain, in Voigt's notation, with x along a and y in the plane of a and b. e is for a held strain, and d for a free crystal. Both change sign in the inverted crystal.", "The remaining notes are on the crystal's structure and ground state.", "The gap in r²SCAN+rVV10 is typically 20 to 30% too narrow, by our tests."], "caution": "Some of these results are doubtful; see the notes after them.", "structure": {"cell": {"a": 4.597, "b": 4.745, "c": 8.902}, "sites": [["P", "4a", 0.3104, 0.1588, 0.0941], ["O", "4a", 0.134, 0.2812, 0.9558], ["O", "4a", 0.2365, 0.2608, 0.2421], ["F", "4a", 0.2192, 0.158, 0.5698]], "relaxed_in": "r²SCAN+rVV10", "starting_structure": "a calculated one from the Open Quantum Materials Database"}, "values": {"largest_longitudinal_e_C_per_m2": 0.07, "largest_longitudinal_d_pC_per_N": 1.4, "largest_shear_d_pC_per_N": null, "size_of_hydrostatic_d_pC_per_N": 0.0, "largest_longitudinal_g_mV_m_per_N": 35.3, "largest_thickness_coupling_k2_percent": 0.3, "largest_shear_thickness_coupling_k2_percent": null, "largest_clamped_film_e31f_C_per_m2": 0.15, "largest_harvesting_figure_GPa": 0.59, "e_C_per_m2": {"e14": 0.0, "e25": 0.15, "e36": 0.03}, "d_pC_per_N": null, "elastic_constants_GPa": {"C11": 91.3, "C12": 24.5, "C13": 25.5, "C22": 29.6, "C23": 6.0, "C33": 43.4, "C44": 15.1, "C55": 26.5, "C66": 22.6}}, "ground_state": {"method": "r²SCAN+rVV10", "program": "dft", "energy_above_hull_meV_per_atom": 15, "magnetic_order": "none"}, "notes_on_the_results": {"notes": ["Strain coefficients, for a free crystal, as calculated but too unsure to count: d₁₄ = 0.3, d₂₅ = 5.7 and d₃₆ = 1.2 pC/N.", "The longitudinal e is largest in size along (x, y, z) = (0.58, 0.58, 0.58), at +0.07 C/m². Of that, −0.04 comes from the electrons with the atoms held, and +0.11 from the atoms' shifts, which follow the vibration at 334 cm⁻¹ (51% F, 32% O and 16% P, by kinetic energy).", "A plate's most nearly longitudinal thickness vibration has a coupling k² of up to 0.3%, with the plate's normal along (x, y, z) = (0.34, 0.69, 0.64). Along it, the static permittivity with the cell held is 4.1, and the stiffness against stretching is 44 GPa. A shear thickness vibration's k² is too unsure to count as a result, since a small error in the forces would change it by more than a quarter.", "In a film that its substrate holds in the plane, the transverse coefficient e₃₁,f, which is the charge on its faces for a stretch in the plane, is up to 0.15 C/m² in size, with the film's normal along b. With that normal, e₃₁,f is −0.15 C/m² for a stretch along (x, y, z) = (0.71, 0.00, −0.71), against +0.15 for one across that. Of the −0.15, +0.02 comes from the electrons with the atoms held, and −0.17 from the atoms' shifts, to which the vibration at 55 cm⁻¹ (75% O, 14% F and 11% P, by kinetic energy) gives −0.14. The harvesting figure e₃₁,f²/ε is up to 0.59 GPa, with the normal along b, where the film's relative permittivity is 4.3.", "The strain coefficients d are too unsure to count one by one, since together they would change by more than a quarter with C₁₁, C₂₂, … C₆₆ each 1 GPa stiffer and the vibrations stiffer by their likely error. Most of that change comes from the vibrations, the lowest of which is at 55 cm⁻¹. So stiffened, the largest shear coefficient would be 4.1 pC/N. The largest longitudinal d is less sensitive, and is 1.4 pC/N in size, with the field along (x, y, z) = (0.58, 0.58, 0.58). A plate's largest voltage coefficient g is less sensitive, and is 35.3 mV m/N in size, with the field along (x, y, z) = (0.53, 0.58, 0.62). The crystal isn't polar, so an equal pressure on all sides gives no polarisation.", "Those oversensitive figures came out as follows: the shear k² 0.9% and the largest shear coefficient 5.7 pC/N.", "The remaining notes are on the crystal's structure and ground state.", "The crystal's relaxation moved far from the starting structure."]}, "run_times": {"this_property": ["r²SCAN+rVV10 finite-difference Γ-point phonons with their ground state (16 atoms, 48 k-points): 69 s on 16 vCPUs (Intel Xeon).", "r²SCAN DFPT permittivity and Born charges with their ground state (16 atoms, 48 k-points, further k-points of its own for the field's response): 12 s on 16 vCPUs (AMD EPYC).", "r²SCAN+rVV10 single point with Berry-phase polarisation, 7 runs (16 atoms, 108 k-points): 9 to 29 s each on 4 vCPUs, summing to 2.4 min.", "Together these used 31 vCPU-minutes."]}}